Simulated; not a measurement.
{"defect": "a dangling bond on O, backed by one Si", "passivant": "Cl in place of the O", "place": "5.4 Å into the amorphous SiO₂ from interface 1, strained Si₀.₇₅Ge₀.₂₅(001) under SiO₂", "stack": "SiO₂ on strained Si₀.₇₅Ge₀.₂₅(001)", "series": ["one dangling bond's passivants (at H115, a dangling bond on O, backed by one Si) in a stack of SiO₂ on strained Si₀.₇₅Ge₀.₂₅(001), by the passivant", "Cl in place of the X (X is the site's own atom), at the dangling bond that H115 leaves in a stack of SiO₂ on Si(001) (model 3), and in stacks of the same bonding, by the channel's share of Ge"], "model": "The clean cell has 208 atoms and is 10.9 × 10.9 Å in the plane. It repeats 18 Å of Si₀.₇₅Ge₀.₂₅ and 12 Å of amorphous SiO₂, with no vacuum. In the plane the Si₀.₇₅Ge₀.₂₅ has r²SCAN's lattice constant of Si (a = 5.444 Å). The alloy is ordered, but its atoms that bond to the film's anions are all Si, and so are those that bear H. Its band edges are those of a 16-atom cell of another order, which in r²SCAN lay within 0.06 eV (about 10% of the gap) of the mean of six random 64-atom ones. The film is one small, fully bonded network of about 2.2 g/cm³, which stands in for the glass. The channel's atoms with one, two and three bonds to O number 2, 5 and 2 at interface 1, and 2, 5 and 0 at interface 2. The cell has the bonds of a model of SiO₂ on Si(001). That is one of 48 networks that were annealed by switching bonds under a model of springs, with six H atoms on chosen sorts of site. The learned potential PET-MAD relaxed the lowest, and r²SCAN chose among eight for a low energy, a clean gap, a small field in the channel and a usual density. The cell was aged until 47 anneals and pushes with PET-MAD proposed nothing that r²SCAN put 0.01 eV lower. r²SCAN then relaxed its atoms and its period. A real interface has many local structures, and this is only one. The disorder of so small a cell leaves a built-in field of about 0.5 V/nm in the film, in HSE06, which shifts its levels with depth. The alloy's order has two planes of pure Si and two of half Ge in turn, which a trend with depth will follow. The three planes beside interface 2 have no Ge.", "method": "Plane-wave PAW DFT in our DFT code, with waves that fade out about a cutoff of 510 eV and end at 561, the one k-point (¼, ¼, ¼) and 0.01 eV of Gaussian smearing. The meta-GGA r²SCAN and the screened hybrid HSE06 each relaxed all the atoms, at a fixed lattice. The learned potential PET-MAD, which knows no charge, relaxed 11 starts of the bare defect and 11 with the passivant, and proposed their forms. Rough neutral single points, and then the relaxed states' orbitals, suggested which charges could be stable with the Fermi level between about -1.6 and 2.5 eV on HSE06's scale below. No charge past ±4 was tried, nor past ±2 in a cell that differs from the clean one only by an O atom or an added H. r²SCAN relaxed the likeliest forms, and any that were built by rule, with the charge +1, 0 or −1 when bare and 0 with the passivant. HSE06 relaxed the lowest of them, and further starts. Each charge's lowest state was then solved again with a free spin and a search for lower electronic states. A charge counts only if it stays at the defect, and its periodic images are removed by this study's own solution of Komsa and Pasquarello's model for layered dielectrics. The single points are only of the charges that HSE06 holds. So small a cell can't show a shallow level. A layer's band edges are calculated apart, in the same functional on a k-mesh, and lined up by the potential at its inner atoms. They are the bulk material's, and lack a thin layer's confinement, though a monolayer's are those of the lone sheet. A crystal's have r²SCAN's shift from spin–orbit coupling, which nothing else has, and a glass's lie in the tails of its bands. No energy has vibrations or temperature.", "known_errors": "Against 10 measured activation energies of H₂'s reaction with dangling bonds and of the H's loss, with zero-point terms, HSE06 was 0.35 eV off on average (16% of their size). That missed our marks, but beat predicting no change between like cases. The others' mean misses were: HISS 0.36 eV (17%), r²SCAN 0.39 eV (18%). At the Si and Ge of a channel, its barriers counted from H₂ in the gas were on average 0.33 eV too low (21%), and its energies to free an H atom 0.48 eV too high (18%). Some of the measured barriers count from H₂ dissolved in the oxide, which could move that first error by 0.1 eV (6%) either way. Those are all in Si, SiGe, SiC or SiO₂, and no other material's, passivant's or step's energy was checked. r²SCAN's anharmonic X–H stretches were on average 2.6% from 12 measured ones, some of them on free surfaces. That failed our check, as it did no better between like cases than predicting no change. Against 10 measured levels of dangling bonds at Si and SiC under SiO₂, HSE06 was 0.58 eV off on average (28% of the gap). That failed our check, as it did no better between like cases than predicting no change. On Si its +1/0 levels were on average 0.31 eV too low (28%), and its 0/−1 levels 0.13 eV too high (12%). On SiC those of a C adatom over a second-layer C, which may not be the measured centre, were 2.01 eV too high (62%). Against 46 measured levels of main-group defects in bulk crystals, placed in the middle of such stacks' channels, HSE06 gave a value for 43, and was 0.13 eV off on average (7% of the gap). That missed our marks, but beat predicting no change between like cases. Against 24 measured levels of transition metals placed likewise, HSE06 was 0.18 eV off on average (13% of the gap). That passed our check. Against 9 measured levels in insulators, which are less surely assigned, HSE06 gave a value for 7, and was 0.54 eV off on average (8% of the insulator's calculated gap), mostly too low. That missed our marks, but beat predicting no change between like cases. Against 36 measured valence offsets at insulators, HSE06 was 0.73 eV off on average (36% of their size), mostly too low. That missed our marks, but beat predicting no change between like cases. HSE06's isotropic hyperfine couplings were a median of 22% from 9 measured ones. That missed our marks, but beat predicting no change between like cases. A 4×4 k-mesh moved r²SCAN's formation energies of seven defects by up to 0.03 eV (about 1%) in a stack on Si that is 12 Å wide, and a Si vacancy's by 0.18 eV (about 5%) in one of 11 Å. The search for forms had one round unless the method says two, and it can miss a lower one, above all in a glass. After one round, a harder search put some charge over 0.1 eV lower in r²SCAN in 18 of 70 random defects, by 0.55 eV on average (19% of those formation energies) and up to 1.3. After two, a third round did so in 8 of 50 others, by 0.47 eV on average (23% of those formation energies) and up to 1.0. A state with fewer than two unpaired electrons had our DFT code's light search for lower electronic states, and its standard one lowered none of 180 such states. In 139 defects, VASP's r²SCAN levels on the same structures differed by 0.02 eV on average (0.8% of the first layer's HSE06 gap). In 73 cases drawn at random, a wider search from another seed found a passivated form over 0.1 eV lower in r²SCAN for 21, by up to 3.44 eV (74% of its binding energy). In 69 cases, VASP's r²SCAN binding energy on the same structures differed by 0.03 eV on average (0.5%).", "notes": ["Bare: In HSE06 charge 0 has a partly filled orbital.", "Bare: The defect may have further levels in its own layer's wider gap, since a charge whose orbital lies in the bands of Si₀.₇₅Ge₀.₂₅ can't be kept on it here.", "Bare: At a level outside the gap of Si₀.₇₅Ge₀.₂₅, one of the two charges would in time give its carrier to those bands. It stays at the defect here, since this thin cell's gap is wider or its own atoms hold it.", "With the passivant: No other charge was run, as no form had an orbital at the defect that could take one in that range. This cell can't show a shallow level.", "With the passivant: The defect may have further levels in its own layer's wider gap, since a charge whose orbital lies in the bands of Si₀.₇₅Ge₀.₂₅ can't be kept on it here.", "Bare: In a separate study, in a cell of twice the area, charge 0 didn't stay at the defect or gave no result, so it may be bound only by the small cell."], "conventions": "Edges, levels and orbitals count from each functional's own valence edge of Si₀.₇₅Ge₀.₂₅, where that layer comes nearest to the bare defect. A built-in field makes that edge vary with depth, which moves any energy that changes the charge. A binding energy is what it takes to remove the passivant, and a reaction energy is negative where passivation gives energy off. An energy at an edge or at mid-gap has the Fermi level there in Si₀.₇₅Ge₀.₂₅, and each defect in its lowest held charge. Atoms keep their numbers in the clean stack, added ones follow those, and z runs across the layers. Each near atom is at its periodic image nearest the defect, so a bond may cross the cell's edge. An IAO charge is an atom's charge in our DFT code's intrinsic atomic orbitals.", "band_edges_eV": {"HSE06": {"Si₀.₇₅Ge₀.₂₅": {"valence": 0.0, "conduction": 0.91}, "amorphous SiO₂": {"valence": -4.06, "conduction": 3.41}}, "HISS": {"Si₀.₇₅Ge₀.₂₅": {"valence": 0.0, "conduction": 1.17}, "amorphous SiO₂": {"valence": -4.58, "conduction": 3.96}}, "TASK": {"Si₀.₇₅Ge₀.₂₅": {"valence": 0.0, "conduction": 0.84}, "amorphous SiO₂": {"valence": -3.86, "conduction": 4.63}}, "r²SCAN": {"Si₀.₇₅Ge₀.₂₅": {"valence": 0.0, "conduction": 0.57}, "amorphous SiO₂": {"valence": -3.45, "conduction": 2.91}}, "G₀W₀ from HSE06, in the bulk crystal, on HSE06's scale, with no like correction to the defect's levels": {"known_error": "G₀W₀'s edges aren't shown to be better than the hybrids'. It has no vertex terms or vibrations, its gap of Si is 1.41 eV, or 26% over the 1.12 measured at room temperature, and a start from r²SCAN made seven crystals' gaps 6 to 15% narrower.", "Si₀.₇₅Ge₀.₂₅": {"valence": -0.55, "conduction": 0.63}}}, "reaction_energy_at_mid-gap_eV": {"exchanging atoms with Cl₂ molecules and O₂ molecules": {"HSE06": -0.33, "HISS": -0.36, "r²SCAN": -0.24}}, "effect on the gap of Si₀.₇₅Ge₀.₂₅": {"bare, it has the charge −1 across the gap, as a fixed charge or an ionised acceptor; with the passivant, it is neutral across the gap": ["HSE06", "HISS", "r²SCAN"]}, "lowest_held_charges_as_the_Fermi_level_rises_through_that_gap": {"bare": {"HSE06": ["−1"], "HISS": ["−1"], "TASK": ["−1"], "r²SCAN": ["−1"]}, "passivated": {"HSE06": ["0"], "HISS": ["0"], "r²SCAN": ["0"]}}, "charge_transition_levels_eV": {"bare": {"0/−1": {"HSE06": -0.41}}, "passivated": "No deep level was found."}, "agreement_of_the_functionals": {"all_give_the_reaction_with_the_elements_one_sign": true, "all_give_one_effect_on_the_gap": true}, "bare_at_mid-gap_in_HSE06": [{"charge": "−1", "net_spin_moment_mu_B": 0, "atoms": [{"atom": "O114", "bonds_angstrom": {"Si124": 1.532}, "iao_charge": -1.06, "iao_charge_in_the_clean_stack": -0.86}], "largest_move_of_a_host_atom_angstrom": {"within 5 Å": 0.26, "beyond": 0.18}, "localised_orbitals": [{"eV": -1.96, "spin": "both", "filling": 1.0, "share_on_the_near_atoms": 0.74, "largest_shares": {"O114": 0.54}}, {"eV": -0.4, "spin": "both", "filling": 1.0, "share_on_the_near_atoms": 0.99, "largest_shares": {"O114": 0.84}}, {"eV": -0.38, "spin": "both", "filling": 1.0, "share_on_the_near_atoms": 0.99, "largest_shares": {"O114": 0.83}}], "included_correction_for_periodic_images_eV": 0.17}], "passivated_in_HSE06": [{"charge": "0", "net_spin_moment_mu_B": 0, "atoms": [{"atom": "Cl209", "bonds_angstrom": {"Si124": 2.029}, "iao_charge": -0.31}], "new_bonds_angstrom": {"Si124–Cl209": 2.03}, "largest_move_of_a_host_atom_angstrom": {"within 5 Å": 0.2, "beyond": 0.14}, "included_correction_for_periodic_images_eV": 0.0, "near_atoms_angstrom": {"Cl209": [0.0, 0.0, 0.0], "Si124": [0.3, 0.84, -1.82], "O177": [-0.81, 0.16, -2.77], "O157": [1.79, 0.5, -2.32], "O162": [-0.71, 0.26, 2.94], "O166": [0.08, 2.45, -1.82], "O148": [1.27, 1.9, 2.17], "O168": [1.98, 2.77, -0.14], "Si142": [0.57, 1.14, 3.39], "O192": [-0.79, -2.56, -2.57], "Si138": [-1.48, -1.23, -3.22], "O158": [3.72, 0.06, -0.53], "Si126": [0.84, 3.58, -0.93], "Si127": [3.25, -0.14, -2.06], "O150": [-3.02, -0.97, 2.21], "Si119": [2.44, 2.68, 1.4], "O149": [-3.64, -1.51, -0.24]}}], "run_times": ["r²SCAN relaxation in our DFT code, 6 runs (207 to 208 atoms): 37 to 159 s each on 16 vCPUs (AMD EPYC).", "search of the defect's forms with the learned potential PET-MAD, 2 runs (207 atoms): 107 to 158 s each on 16 vCPUs (AMD EPYC, Intel Xeon).", "r²SCAN single point with a search for lower states in our DFT code, 2 runs (207 to 208 atoms): 97 to 105 s each on 16 vCPUs (AMD EPYC).", "r²SCAN rough single points on the proposed forms in our DFT code, 2 runs (207 atoms): 49 to 61 s each on 16 vCPUs (AMD EPYC, Intel Xeon).", "HSE06 relaxation in our DFT code, 2 runs (207 to 208 atoms): 203 to 221 s each on 16 vCPUs (AMD EPYC).", "HSE06 single point with a search for lower states in our DFT code, 2 runs (207 to 208 atoms): 30 to 34 s each on one H100.", "HSE06 relaxation in our DFT code, 3 runs (207 atoms): 28 to 96 s each on one H200.", "HSE06 single point with a search for lower states in our DFT code, 2 runs (207 atoms): 35 to 77 s each on one H200.", "HISS single point with a search for lower states in our DFT code, 3 runs (207 to 208 atoms): 58 to 237 s each on one H200.", "TASK single point with a search for lower states in our DFT code, 3 runs (207 to 208 atoms): 85 to 156 s each on 16 vCPUs (AMD EPYC).", "r²SCAN relaxation in our DFT code (207 atoms): 10 s on one H100.", "r²SCAN single point with a search for lower states in our DFT code (207 atoms): 12 s on one H100.", "HSE06 relaxation in our DFT code (207 atoms): 15 s on one H100.", "HISS single point with a search for lower states in our DFT code (207 atoms): 46 s on one H100."]}